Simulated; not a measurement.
{"formula": "HfTaAl6", "space_group": "P4/mmm", "property": "orbital make-up of the electronic states", "method": {"name": "r²SCAN, with Löwdin's projections of the states", "program": "our DFT code", "known_error": "In our tests on 61 crystals, our DFT code and VASP agreed within 0.05 eV on a centre and 1 point on a share nine times in ten, but another choice of orbitals often changes a share by 10 to 60% of itself, and typically moves a centre by 0.1 eV, or by 0.3 for an early metal's d and 0.7 for a metal's p."}, "notes": ["Our DFT code projects the states on free atoms' orbitals, made orthogonal by Löwdin's method, and our own script averages over energy, so counts and shares are approximate.", "A shell's centre is the mean energy of the middle 80% of its filled states, over all its element's atoms, and its marks are the means around their 10% and 90% points. Its count includes its share of the bonds, so a formally empty shell has one too.", "Energies are from the Fermi level, and states are counted down to −17 eV. A shell may have gaps between its marks, so its centre is a mean and needn't be a level. Weight in a distant band can pull a mark far out, and the centre too.", "Densities of states are of both spins, and are converged to about 5%, except beside narrow peaks and in dips. Those at the Fermi level are averaged over about 0.1 eV, so beside a steep edge they take in its tail.", "The rest of the states lies in shells that aren't named, such as most elements' outer s, or in no orbital, as between the atoms. Most metals' empty p shells aren't projected on, so their neighbours' counts and shares take in part of that weight.", "These states are calculated without spin–orbit coupling, which would split Hf 5d and Ta 5d."], "values": {"filled_shells": {"Hf 5d": {"electrons_per_atom": 3.6, "centre_eV": -2.18, "lower_mark_eV": -5.6, "upper_mark_eV": -0.5}, "Ta 5d": {"electrons_per_atom": 4.5, "centre_eV": -2.32, "lower_mark_eV": -5.5, "upper_mark_eV": -0.6}, "Al 3p": {"electrons_per_atom": 2.1, "centre_eV": -3.8, "lower_mark_eV": -8.0, "upper_mark_eV": -1.1}}, "states_at_the_fermi_level_per_eV_per_atom": 0.2, "mean_states_per_eV_per_atom_in_ranges_from_the_fermi_level": {"−1.5 to 0 eV": 0.45, "−0.3 to 0 eV": 0.22, "0 to 0.3 eV": 0.2, "0 to 1.5 eV": 0.28}, "shares_at_the_fermi_level_percent": {"Ta 5d": 34, "Hf 5d": 31, "Al 3p": 28, "the rest": 6}, "states_at_the_fermi_level_per_eV_per_atom_of_its_element": {"Hf 5d": 0.5, "Ta 5d": 0.54, "Al 3p": 0.074}}, "structure": {"cell": {"a": 3.872, "c": 8.702}, "sites": [["Hf", "1a", 0, 0, 0], ["Ta", "1d", 0.5, 0.5, 0.5], ["Al", "1b", 0, 0, 0.5], ["Al", "1c", 0.5, 0.5, 0], ["Al", "4i", 0, 0.5, 0.2552]], "relaxed_in": "r²SCAN", "starting_structure": "a calculated one, made by putting other elements into a structure from the Materials Project or the Crystallography Open Database and relaxing it with the learned potential PET-OMat"}, "ground_state": {"method": "r²SCAN", "program": "our DFT code", "energy_above_hull_meV_per_atom": 8, "magnetic_order": "none"}, "notes_on_the_results": {"notes": ["Within 1.5 eV of the Fermi level the density of states, per eV and atom and averaged over about 0.1 eV, is highest (0.76) at the lower end of that range. Within 1.5 eV of the Fermi level it is lowest (0.20) at +0.80 eV."]}, "run_times": {"this_property": ["Our DFT code, r²SCAN single point with density of states (8 atoms, 324 k-points, 2,312-point k-mesh for the density of states): 10 s on 16 vCPUs (AMD EPYC)."]}}